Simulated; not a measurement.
{"formula": "AgAuTe4", "space_group": "P2/c", "property": "the optical frequencies, with the atoms that move in each", "method": {"name": "lattice dynamics at Γ, starting from the crystal as relaxed in AM05", "program": "VASP 6.6.1", "run_in": "AM05", "as_run": ["VASP calculated the vibrations at Γ from displacements in AM05, for the relaxed crystal."], "in_general": "The harmonic frequencies at the zone centre of the primitive cell are calculated in the ground state's own method and magnetic order, for a metal or an insulator. They leave out the longitudinal shift, anharmonicity and the rest of the zone, so they can't show that a crystal is stable. Against 15 or more crystals' measurements, r²SCAN's and HSE06's highest frequency was typically 2 or 3% off, more if soft. Our DFT code gives the force constants, or VASP the forces on displaced atoms, from which our own scripts take them. The scripts impose the crystal's symmetry and the acoustic sum rule, and find the modes."}, "notes": ["VASP calculated the vibrations at Γ from displacements in AM05, for the relaxed crystal."], "values": {"lowest_optical_vibration_at_Γ_in_cm⁻¹": 46, "highest_vibration_at_Γ_without_the_longitudinal_shift_in_cm⁻¹": 170}, "structure": {"cell": {"a": 8.865, "b": 4.417, "c": 10.108, "beta": 124.17}, "sites": [["Ag", "2e", 0, 0.014, 0.25], ["Au", "2b", 0.5, 0.5, 0], ["Te", "4g", 0.1985, 0.4753, 0.2037], ["Te", "4g", 0.3095, 0.0851, 0.0474]], "relaxed_in": "AM05", "starting_structure": "a measured one from the Crystallography Open Database"}, "notes_on_the_results": {"notes": ["Optical vibrations at Γ in cm⁻¹, each with the element that has the largest share of its kinetic energy: 46 (48% Te), 47 (93% Te), 48 (62% Ag), 50 (53% Te), 55 (64% Ag), 55 (60% Te), 55 (55% Au), 58 (94% Te), 58 (67% Te), 61 (45% Ag), 63 (45% Au), 69 (71% Te), 71 (54% Te), 90 (70% Te), 92 (91% Te), 95 (58% Te), 97 (83% Te), 100 (71% Te), 107 (97% Te), 111 (94% Te), 119 (99% Te), 122 (100% Te), 127 (98% Te), 130 (99% Te), 133 (89% Te), 137 (100% Te), 146 (100% Te), 153 (43% Te), 156 (52% Te), 159 (60% Ag), 164 (50% Te), 170 (53% Au), 170 (54% Au).", "Each element's frequency in cm⁻¹, if one of its atoms moved in every primitive cell, all in step, with the other atoms held, as a root mean square over sites and directions: Ag 94, Au 106 and Te 106. The root mean square of all the frequencies at Γ, with the three acoustic ones as zero, is 104 cm⁻¹."]}, "run_times": {"this_calculation": ["VASP, AM05 forces in one displaced cell for Γ phonons, 18 runs (12 atoms, 300 k-points): 5.7 to 18 min each on 16 vCPUs, summing to 2.9 h."]}}